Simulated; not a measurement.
{"formula": "Cs3Lu2Cl9", "space_group": "R-3c", "property": "band gap", "method": {"name": "HSE06, without phonons or spin–orbit coupling, but for the values that name the coupling", "program": "dft"}, "values": {"band_gap_eV": 6.51, "gap_type": "direct", "valence_top_at": "Γ", "conduction_bottom_at": "Γ", "least_direct_gap_eV": 6.51, "band_gap_with_spin_orbit_eV": 6.49}, "structure": {"cell": {"a": 12.796, "c": 18.019}, "sites": [["Cs", "18e", 0.3387, 0, 0.25], ["Lu", "12c", 0, 0, 0.1491], ["Cl", "18e", 0.8456, 0, 0.25], ["Cl", "36f", 0.0052, 0.1758, 0.4142]], "relaxed_in": "r²SCAN+rVV10", "starting_structure": "a calculated one from the Open Quantum Materials Database"}, "ground_state": {"method": "r²SCAN+rVV10", "program": "dft", "energy_above_hull_meV_per_atom": 0, "band_gap_eV": 5.58, "magnetic_order": "none"}, "notes_on_the_results": {"notes": ["The gap with spin–orbit coupling is HSE06's, less the 0.02 eV that the coupling takes from the gap in r²SCAN on this structure."], "on_the_method": {"known_error": "In our tests on 19 halides to which it gave over 6 eV, HSE06 was 2 eV narrower than the measured gap on average."}}, "run_times": {"this_property": ["HSE06 single point with band energies (28 atoms, 9 k-points, bands at 4 k-points): 56 s on 16 vCPUs (AMD EPYC).", "r²SCAN single point (28 atoms, 3×3×3 k-mesh): 21 s on 4 vCPUs (AMD EPYC).", "r²SCAN single point (28 atoms, 50 k-points): 12 s on 16 vCPUs (AMD EPYC).", "r²SCAN single point with band energies (28 atoms, 3×3×3 k-mesh, bands at 24 k-points): 24 s on 16 vCPUs (AMD EPYC).", "r²SCAN single point with band energies (28 atoms, 3×3×3 k-mesh, bands at 3 k-points): 22 s on 4 vCPUs (AMD EPYC).", "r²SCAN+SOC single point with band energies (28 atoms, 3×3×3 k-mesh, with a search for the band edges over many further k-points): 33 s on 16 vCPUs (AMD EPYC).", "Together these used 36 vCPU-minutes.", "Of these, the runs added for a study of the band edges with spin–orbit coupling (methods run: r²SCAN, r²SCAN+SOC) used 21 vCPU-minutes.", "A calculation may also rest on runs that weren't added for it."]}}